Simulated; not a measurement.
{"material": "amorphous Ti₀.₈Al₀.₂O₁.₉ on monolayer MoSe₂", "family": "amorphous insulators on monolayer channels", "design": {"channel": "MoSe2", "host": "Ti", "guest": "Al", "share": 0.2, "nitrogen": 0}, "what": "one periodic stack of amorphous Ti₀.₈Al₀.₂O₁.₉ and monolayer MoSe₂, with two interfaces", "formula": "Al8Mo12Ti32H8O80Se24", "method": "A stack is periodic, with one perfect trigonal prismatic sheet of 12 formula units between the two faces of a film of the insulator. The film was melted and quenched alone by the learned potential PET-MAD, with every mass set to 25 u, and four hydrogens on each face, which extra anions balance (two H₂O in an oxide). Restraints kept it within 21 Å, the anions apart, and each hydrogen on an anion near its face. That potential, with D3's dispersion, laid the sheet on the film and set the stack's height. Then r²SCAN+rVV10 relaxed its atoms for up to about eight steps at Γ, and r²SCAN at one other k-point lined up the sheet and the film's middle by the potentials at their atoms. The insulator's edges are medians over 6 cells of the glass alone, which PET-MAD quenched and r²SCAN relaxed. They are from PBE0 with 1/ε∞ of exact exchange, in one snapshot of PET-MAD's zero-point and 300 K vibrations. The sheet is cut from the 2H crystal, as r²SCAN+rVV10 relaxes that. Its edges are the free sheet's in HSE06, each moved as spin–orbit coupling moves r²SCAN's. The code is our DFT code, but for the crystal, the spin–orbit shifts and the glass's ε∞, which are VASP's.", "check_against_measurements": {"summary": "This method failed its check, against 20 barriers for holes by photoemission on MoS₂ and WS₂ of one or more layers. A change of insulator was 1.31 eV off (root mean square), where 0.5 was allowed and predicting no change gives 1.28. The values were 1.0 eV off, and the worst, one each of TiO₂ and ZnO, 2.5 eV. Three changes of channel on silica were 0.95 eV off, against 0.57. Six conduction edges by internal photoemission were from 0.4 eV too low to 1.4 eV too high. These figures are from before hydrogen was tethered to the anions in the melt. The channel's gap, which the barrier for electrons subtracts, is unchecked, as are the density, the permittivity and the bonds.", "properties": {}}, "caveats": ["The barriers rest on the dipoles of the film's faces, which the potential and the assumed amount of hydrogen set, and the standard errors leave that out. The potential feels no long-range field, and nothing keeps a film unpolarised. So a stack's barriers are for the film's middle, between faces whose own can differ by 2 eV. An insulator that is grown on a sheet may meet it quite differently, and its screening of the sheet's gap isn't included.", "A stack has a gap if r²SCAN gives it over 0.3 eV at its one k-point. The others are averaged in, and the mean is unsound if they are the majority.", "By our own rule, a cell is partly crystallised if its cations' strongest Bragg peak is over half a perfect crystal's. Glassy ones have 0.15 to 0.4 of it, and some lie between.", "The hybrid's gaps of these glasses can miss those of real films by about 2 eV either way. Silica's is 9.9 eV against a measured 8.9 (Afanas'ev and Stesmans, 2000).", "The quick quench leaves defects in some films, such as molecules of water, or silicon with under four anions."], "this_stack": {"electron_barrier_ev": 0.837, "hole_barrier_ev": 2.08, "r2scan_gap_at_one_k_point_ev": 1.987}, "mean_of_all_stacks": {"electron_barrier_ev": 0.104, "hole_barrier_ev": 2.815, "percent_with_a_gap": 100.0}, "partly_crystallised": false, "strongest_bragg_peak_of_the_cations": 0.277, "closest_pair_across_without_hydrogen": {"atoms": "Se–O", "angstrom": 3.13}, "hydrogens_on_no_anion": 0, "oxygens_with_two_or_more_hydrogens": 1, "quench_ps": 14.7, "structure_from_learned_potential": {"lattice_angstrom": [[11.46, 0.0, 0.0], [-5.73, 9.924, 0.0], [0.0, 0.0, 23.935]], "sites_fractional": [["Mo", 0.143, 0.6455, 0.0643], ["Se", 0.8077, 0.3125, 0.9939], ["Se", 0.8061, 0.3104, 0.1314], ["Mo", 0.3063, 0.9774, 0.0626], ["Se", 0.976, 0.6441, 0.9962], ["Se", 0.9744, 0.6451, 0.133], ["Mo", 0.142, 0.1467, 0.0632], ["Se", 0.8086, 0.812, 0.9942], ["Se", 0.8081, 0.8131, 0.1326], ["Mo", 0.3088, 0.479, 0.0636], ["Se", 0.975, 0.1462, 0.9939], ["Se", 0.974, 0.1455, 0.1318], ["Mo", 0.475, 0.8121, 0.0631], ["Se", 0.1424, 0.4797, 0.9944], ["Se", 0.1418, 0.478, 0.1326], ["Mo", 0.4738, 0.3138, 0.0632], ["Se", 0.1403, 0.9788, 0.994], ["Se", 0.1417, 0.9797, 0.1323], ["Mo", 0.6416, 0.6457, 0.0636], ["Se", 0.3074, 0.313, 0.9939], ["Se", 0.3077, 0.3124, 0.1329], ["Mo", 0.8074, 0.9788, 0.063], ["Se", 0.4752, 0.6454, 0.9944], ["Se", 0.4753, 0.6462, 0.1325], ["Mo", 0.6407, 0.1446, 0.0626], ["Se", 0.3077, 0.8112, 0.994], ["Se", 0.3093, 0.8134, 0.1327], ["Mo", 0.807, 0.4782, 0.0638], ["Se", 0.4739, 0.1468, 0.9944], ["Se", 0.4721, 0.1443, 0.1302], ["Mo", 0.9748, 0.8125, 0.0639], ["Se", 0.6417, 0.4794, 0.9941], ["Se", 0.6408, 0.4787, 0.1329], ["Mo", 0.9749, 0.3126, 0.0631], ["Se", 0.6411, 0.9788, 0.9934], ["Se", 0.6407, 0.9788, 0.1319], ["O", 0.7125, 0.6774, 0.7631], ["O", 0.9623, 0.4318, 0.2417], ["O", 0.3617, 0.0546, 0.4157], ["O", 0.6757, 0.4176, 0.5502], ["O", 0.5868, 0.0044, 0.4032], ["Ti", 0.5869, 0.209, 0.565], ["Ti", 0.9418, 0.2721, 0.2644], ["Al", 0.6218, 0.3534, 0.2879], ["O", 0.1606, 0.4686, 0.4014], ["Ti", 0.3166, 0.2586, 0.795], ["O", 0.0837, 0.241, 0.2642], ["Ti", 0.6984, 0.2989, 0.6958], ["O", 0.9709, 0.329, 0.4641], ["O", 0.7276, 0.2945, 0.4213], ["O", 0.3754, 0.7314, 0.3979], ["Ti", 0.9217, 0.7983, 0.6254], ["O", 0.95, 0.5335, 0.3897], ["O", 0.4331, 0.2732, 0.8715], ["Ti", 0.4329, 0.8663, 0.5795], ["O", 0.5235, 0.5376, 0.4914], ["O", 0.6028, 0.3264, 0.7498], ["O", 0.6342, 0.7741, 0.4216], ["O", 0.7861, 0.4637, 0.3114], ["Ti", 0.6289, 0.4701, 0.6205], ["O", 0.1295, 0.0239, 0.4935], ["O", 0.9281, 0.6998, 0.8763], ["O", 0.0551, 0.746, 0.4648], ["O", 0.223, 0.0067, 0.6972], ["Ti", 0.1183, 0.1544, 0.5508], ["O", 0.7647, 0.5446, 0.4558], ["O", 0.1586, 0.171, 0.8265], ["O", 0.0376, 0.165, 0.3793], ["O", 0.9195, 0.4275, 0.8567], ["O", 0.9231, 0.1744, 0.812], ["Ti", 0.1516, 0.7367, 0.5342], ["Ti", 0.5997, 0.5015, 0.764], ["O", 0.7396, 0.7288, 0.2964], ["O", 0.0515, 0.4171, 0.5932], ["O", 0.988, 0.0481, 0.7221], ["Ti", 0.5508, 0.1388, 0.4148], ["Ti", 0.83, 0.5823, 0.5307], ["Al", 0.2954, 0.9742, 0.7554], ["O", 0.0436, 0.982, 0.6107], ["Ti", 0.564, 0.9489, 0.7056], ["O", 0.6722, 0.13, 0.6941], ["O", 0.9648, 0.1593, 0.5478], ["O", 0.0978, 0.5861, 0.6879], ["O", 0.2506, 0.7098, 0.5933], ["O", 0.4616, 0.675, 0.2939], ["Ti", 0.4175, 0.3368, 0.3743], ["O", 0.2834, 0.204, 0.3317], ["O", 0.976, 0.7482, 0.6851], ["O", 0.4202, 0.9309, 0.7423], ["O", 0.9255, 0.901, 0.8053], ["O", 0.8659, 0.3772, 0.7411], ["O", 0.3934, 0.2985, 0.4446], ["O", 0.4932, 0.0412, 0.5944], ["Ti", 0.9499, 0.5794, 0.709], ["O", 0.5036, 0.8469, 0.5137], ["Al", 0.1755, 0.5527, 0.6323], ["Ti", 0.1089, 0.1406, 0.3169], ["O", 0.4422, 0.4469, 0.7971], ["O", 0.6819, 0.1956, 0.8273], ["O", 0.7967, 0.8287, 0.6631], ["O", 0.9983, 0.7231, 0.5704], ["Ti", 0.3269, 0.0699, 0.489], ["Ti", 0.1347, 0.0872, 0.6761], ["O", 0.0183, 0.9665, 0.2874], ["O", 0.9444, 0.3285, 0.3369], ["Ti", 0.9152, 0.8036, 0.3158], ["O", 0.0067, 0.7069, 0.2917], ["Ti", 0.0403, 0.5214, 0.454], ["Ti", 0.7509, 0.444, 0.3924], ["Ti", 0.6607, 0.6404, 0.451], ["O", 0.2701, 0.2643, 0.7205], ["Ti", 0.3481, 0.392, 0.6566], ["Al", 0.0062, 0.8032, 0.8127], ["O", 0.1693, 0.6016, 0.3107], ["O", 0.5353, 0.4783, 0.6886], ["O", 0.5769, 0.2818, 0.637], ["O", 0.6794, 0.4474, 0.8361], ["Ti", 0.7975, 0.8546, 0.7357], ["Ti", 0.2959, 0.587, 0.3546], ["O", 0.3871, 0.1427, 0.7851], ["O", 0.9371, 0.5005, 0.5177], ["O", 0.3948, 0.2065, 0.5412], ["O", 0.4533, 0.0453, 0.8697], ["Ti", 0.9912, 0.8561, 0.4621], ["O", 0.3844, 0.4804, 0.3539], ["Ti", 0.5583, 0.2474, 0.8243], ["O", 0.2057, 0.231, 0.6216], ["O", 0.6183, 0.5319, 0.3802], ["Ti", 0.5679, 0.5904, 0.3135], ["O", 0.7578, 0.2351, 0.5667], ["Ti", 0.9323, 0.3029, 0.5452], ["O", 0.1941, 0.6352, 0.4869], ["Ti", 0.9851, 0.5191, 0.3098], ["O", 0.6094, 0.2277, 0.2449], ["O", 0.9388, 0.6347, 0.7829], ["O", 0.5107, 0.8461, 0.6415], ["O", 0.7918, 0.4824, 0.666], ["O", 0.2918, 0.5066, 0.656], ["O", 0.8272, 0.7597, 0.4973], ["O", 0.177, 0.8862, 0.8066], ["O", 0.7799, 0.1301, 0.248], ["Al", 0.022, 0.3019, 0.3979], ["Ti", 0.8616, 0.289, 0.808], ["Al", 0.0004, 0.081, 0.7959], ["O", 0.5548, 0.2861, 0.3566], ["O", 0.4576, 0.4306, 0.5907], ["O", 0.6739, 0.9045, 0.7463], ["Al", 0.4062, 0.3668, 0.5174], ["O", 0.543, 0.449, 0.2733], ["Ti", 0.5258, 0.842, 0.4383], ["O", 0.7589, 0.6388, 0.5941], ["O", 0.2294, 0.3072, 0.5182], ["O", 0.9352, 0.8382, 0.389], ["O", 0.2879, 0.9082, 0.5266], ["Al", 0.8563, 0.5347, 0.8429], ["O", 0.5317, 0.1349, 0.49], ["H", 0.5272, 0.1714, 0.225], ["H", 0.7066, 0.1518, 0.2462], ["H", 0.1024, 0.7659, 0.2867], ["H", 0.5056, 0.7678, 0.2823], ["H", 0.9014, 0.7273, 0.9095], ["H", 0.3563, 0.9996, 0.8634], ["H", 0.4851, 0.9931, 0.8498], ["H", 0.4756, 0.3626, 0.8871]]}, "structure_after_r2scan": {"lattice_angstrom": [[11.46, 0.0, 0.0], [-5.73, 9.924, 0.0], [0.0, 0.0, 23.935]], "sites_fractional": [["Mo", 0.117, 0.5948, 0.0636], ["Se", 0.7829, 0.2618, 0.9934], ["Se", 0.7838, 0.2625, 0.1319], ["Mo", 0.2819, 0.9275, 0.0633], ["Se", 0.9504, 0.5941, 0.9946], ["Se", 0.9499, 0.5955, 0.1328], ["Mo", 0.1167, 0.0955, 0.0635], ["Se", 0.7831, 0.7624, 0.9941], ["Se", 0.7835, 0.7625, 0.1328], ["Mo", 0.2833, 0.4284, 0.0634], ["Se", 0.9504, 0.0956, 0.9936], ["Se", 0.9497, 0.0955, 0.1327], ["Mo", 0.4501, 0.7624, 0.0633], ["Se", 0.1173, 0.4289, 0.9936], ["Se", 0.1174, 0.4283, 0.1326], ["Mo", 0.4494, 0.263, 0.0637], ["Se", 0.1167, 0.929, 0.9937], ["Se", 0.116, 0.9282, 0.133], ["Mo", 0.6167, 0.5957, 0.0634], ["Se", 0.283, 0.2619, 0.9939], ["Se", 0.2828, 0.2621, 0.1334], ["Mo", 0.7832, 0.9294, 0.0633], ["Se", 0.4498, 0.5952, 0.9939], ["Se", 0.4502, 0.5956, 0.1329], ["Mo", 0.617, 0.0954, 0.0633], ["Se", 0.2831, 0.7617, 0.9938], ["Se", 0.2832, 0.7616, 0.133], ["Mo", 0.7831, 0.4285, 0.0633], ["Se", 0.4494, 0.0963, 0.9949], ["Se", 0.4483, 0.0941, 0.1319], ["Mo", 0.9501, 0.762, 0.0633], ["Se", 0.6164, 0.4288, 0.9941], ["Se", 0.6172, 0.4299, 0.1328], ["Mo", 0.9503, 0.2623, 0.0629], ["Se", 0.6164, 0.9291, 0.9937], ["Se", 0.6167, 0.9287, 0.133], ["O", 0.7187, 0.6921, 0.7631], ["O", 0.9629, 0.4376, 0.2423], ["O", 0.3711, 0.0674, 0.414], ["O", 0.684, 0.4322, 0.5504], ["O", 0.5971, 0.018, 0.403], ["Ti", 0.595, 0.2238, 0.5642], ["Ti", 0.9409, 0.2793, 0.2668], ["Al", 0.6265, 0.3675, 0.2873], ["O", 0.1684, 0.4876, 0.4026], ["Ti", 0.3227, 0.2753, 0.7949], ["O", 0.0853, 0.2514, 0.2646], ["Ti", 0.7039, 0.3114, 0.6963], ["O", 0.9804, 0.3473, 0.4645], ["O", 0.7357, 0.3084, 0.4206], ["O", 0.3804, 0.7486, 0.3986], ["Ti", 0.9273, 0.8135, 0.6258], ["O", 0.9576, 0.5489, 0.3889], ["O", 0.44, 0.2887, 0.8698], ["Ti", 0.4466, 0.8812, 0.5801], ["O", 0.5322, 0.5494, 0.4912], ["O", 0.6034, 0.336, 0.7488], ["O", 0.6407, 0.786, 0.4203], ["O", 0.792, 0.4759, 0.3111], ["Ti", 0.6365, 0.4838, 0.6207], ["O", 0.1377, 0.0365, 0.4933], ["O", 0.9302, 0.7141, 0.8766], ["O", 0.0601, 0.7523, 0.4652], ["O", 0.2248, 0.0199, 0.6971], ["Ti", 0.1244, 0.168, 0.5505], ["O", 0.7739, 0.5591, 0.4558], ["O", 0.1647, 0.188, 0.8266], ["O", 0.0501, 0.1833, 0.38], ["O", 0.9207, 0.4404, 0.8583], ["O", 0.9276, 0.1887, 0.8126], ["Ti", 0.1643, 0.7575, 0.5355], ["Ti", 0.6075, 0.5148, 0.7649], ["O", 0.7489, 0.7433, 0.2987], ["O", 0.0639, 0.4361, 0.5925], ["O", 0.9952, 0.0677, 0.7221], ["Ti", 0.5602, 0.1523, 0.4136], ["Ti", 0.8407, 0.5961, 0.5305], ["Al", 0.2995, 0.9876, 0.7544], ["O", 0.0493, 0.9983, 0.6108], ["Ti", 0.5724, 0.9643, 0.7054], ["O", 0.6828, 0.1444, 0.6933], ["O", 0.9731, 0.176, 0.5468], ["O", 0.1045, 0.5999, 0.6878], ["O", 0.2629, 0.7289, 0.5946], ["O", 0.467, 0.6896, 0.295], ["Ti", 0.4258, 0.3524, 0.3749], ["O", 0.2948, 0.225, 0.3301], ["O", 0.9797, 0.7595, 0.6848], ["O", 0.4264, 0.9475, 0.7401], ["O", 0.9342, 0.9169, 0.8044], ["O", 0.8707, 0.393, 0.7427], ["O", 0.4009, 0.305, 0.4453], ["O", 0.5024, 0.0546, 0.5942], ["Ti", 0.9557, 0.591, 0.71], ["O", 0.5147, 0.8609, 0.5135], ["Al", 0.1862, 0.5699, 0.6326], ["Ti", 0.1179, 0.1571, 0.317], ["O", 0.4496, 0.4633, 0.7962], ["O", 0.6848, 0.2059, 0.8257], ["O", 0.8038, 0.8461, 0.6637], ["O", 0.0083, 0.7427, 0.5694], ["Ti", 0.3386, 0.0896, 0.4869], ["Ti", 0.1406, 0.1049, 0.676], ["O", 0.0275, 0.9814, 0.2891], ["O", 0.9515, 0.3432, 0.3383], ["Ti", 0.9251, 0.8181, 0.3164], ["O", 0.0138, 0.7199, 0.2906], ["Ti", 0.0527, 0.5427, 0.4539], ["Ti", 0.7592, 0.4582, 0.3917], ["Ti", 0.6693, 0.6538, 0.4508], ["O", 0.2767, 0.2795, 0.72], ["Ti", 0.3567, 0.407, 0.6567], ["Al", 0.0129, 0.8176, 0.8136], ["O", 0.1765, 0.6131, 0.3098], ["O", 0.5433, 0.4905, 0.6883], ["O", 0.5854, 0.2953, 0.6368], ["O", 0.6842, 0.4607, 0.8335], ["Ti", 0.8031, 0.8691, 0.7366], ["Ti", 0.3048, 0.6047, 0.3546], ["O", 0.3885, 0.1558, 0.7839], ["O", 0.943, 0.5116, 0.5179], ["O", 0.4097, 0.2226, 0.5417], ["O", 0.4512, 0.0512, 0.866], ["Ti", 0.0002, 0.8676, 0.4632], ["O", 0.3946, 0.4985, 0.3575], ["Ti", 0.559, 0.255, 0.8228], ["O", 0.2142, 0.2473, 0.621], ["O", 0.6268, 0.5451, 0.3808], ["Ti", 0.5759, 0.6076, 0.3149], ["O", 0.7674, 0.253, 0.5656], ["Ti", 0.9428, 0.3222, 0.5445], ["O", 0.2043, 0.6515, 0.4896], ["Ti", 0.9919, 0.5317, 0.309], ["O", 0.6088, 0.24, 0.2442], ["O", 0.9463, 0.6496, 0.7835], ["O", 0.5247, 0.8601, 0.6417], ["O", 0.7983, 0.495, 0.6667], ["O", 0.3025, 0.524, 0.6565], ["O", 0.8357, 0.7738, 0.4975], ["O", 0.1842, 0.8989, 0.8067], ["O", 0.7763, 0.1358, 0.2547], ["Al", 0.0321, 0.3194, 0.3987], ["Ti", 0.8657, 0.3034, 0.8094], ["Al", 0.0067, 0.0973, 0.796], ["O", 0.5623, 0.3013, 0.3564], ["O", 0.4654, 0.4443, 0.5908], ["O", 0.6799, 0.9199, 0.7479], ["Al", 0.4153, 0.3798, 0.5178], ["O", 0.5489, 0.4656, 0.2752], ["Ti", 0.5342, 0.8558, 0.438], ["O", 0.7686, 0.6528, 0.5947], ["O", 0.2384, 0.3192, 0.5173], ["O", 0.9442, 0.8488, 0.3902], ["O", 0.2989, 0.9264, 0.5247], ["Al", 0.8604, 0.5494, 0.8431], ["O", 0.5406, 0.1482, 0.4889], ["H", 0.5285, 0.1854, 0.2228], ["H", 0.7039, 0.1579, 0.2498], ["H", 0.1078, 0.7787, 0.2816], ["H", 0.5071, 0.7796, 0.28], ["H", 0.8933, 0.7405, 0.9071], ["H", 0.3539, 0.9986, 0.859], ["H", 0.4886, 0.9978, 0.8518], ["H", 0.486, 0.3781, 0.8858]]}, "definitions": "The barrier for holes is the channel's valence edge less the insulator's, and that for electrons is the insulator's conduction edge less the channel's. By our own rule, the glass's valence edge passes over one filled level for every 20 anions, which in oxides usually puts it 0.2 to 0.7 eV under the highest, and with nitrogen can put it further. Its conduction edge passes over up to as many empty levels that are spread over fewer than ten atoms.", "run_times": ["r²SCAN and HSE06 on the channel in our DFT code, 2 runs (3 to 12 atoms): 10 to 58 s each on 16 vCPUs (AMD EPYC).", "melt, quench and vibrations of the glass with PET-MAD, 6 runs (116 atoms): 2,775 to 2,867 s each on 4 vCPUs (AMD EPYC).", "r²SCAN relaxation of the glass in our DFT code, 6 runs (116 atoms): 217 to 786 s each on 16 vCPUs (AMD EPYC, Intel Xeon).", "levels of the glass in our DFT code, once with HSE06 and twice with dielectric-dependent PBE0, 6 runs (116 atoms): 371 to 501 s each on 16 vCPUs (AMD EPYC, Intel Xeon).", "melt and quench of the film with PET-MAD, 16 runs (128 atoms): 1,087 to 7,118 s each on 4 vCPUs (AMD EPYC, Intel Xeon).", "relaxation of the sheet on the film with PET-MAD and D3, 16 runs (164 atoms): 238 to 1,160 s each on 4 vCPUs (AMD EPYC, Intel Xeon).", "r²SCAN+rVV10 relaxation of the stack in our DFT code, 16 runs (164 atoms): 81 to 197 s each on 16 vCPUs (AMD EPYC, Intel Xeon)."]}